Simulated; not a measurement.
{"formula": "MgZnSe2", "space_group": "P-4m2", "property": "a dopant's or impurity's charge states, levels and formation energy", "of": {"defect": "La on Mg's site"}, "series": ["Guests on Mg's site in MgZnSe2 (P-4m2)", "La on Mg's site in different crystals"], "results": {"r²SCAN+rVV10": {"method": {"name": "r²SCAN+rVV10 supercell at one k-point, searched from several starting structures in PBEsol, corrected for its size, and set against HSE06's band edges, with the energies of the states that are stable or nearly so from a larger supercell of 96 atoms", "program": "VASP 6.6.1 for the supercells and the alignment of the band edges, and our DFT code for the host's permittivities, gap in HSE06 and competing phases, with our own scripts for the search, the relaxations and the size correction", "known_error": "As it's run here, 16 levels of single donors were 0.12 eV from measured ones on average, or 39% of their mean depth. It gave no value for 4 more, which may be the harder ones. The tests of the method as it's run here weren't blind: the calculation, and our rules for which values count, were refined after results on those cases had been seen, though nothing was fitted to them. With earlier builds and no larger supercell, a blind test missed our pass mark on 20 donors, whose depths were 0.15 eV from measured ones on average (75% of the mean depth). Formation energies were checked only for 8 interstitial 3d metals in Si, and were 0.43 eV (16%) from measured ones on average, and mostly too low.", "formation_energies": "They are VASP's, all lowered by 0.01 eV, which is our DFT code's difference from it on single points at a charge of +1, each with its own elements. That is because VASP's PAW files here are lighter."}, "values": {"host_band_gap_in_HSE06_eV": 2.94, "stable_charges": [1, 0], "transition_levels": [{"charges": "+1/0", "rests_on": "a hydrogen-like model with r²SCAN's band mass", "above_valence_band_eV": 2.9, "below_conduction_band_eV": 0.04, "kind": "shallow donor"}], "formation_energy_with_fermi_level_at_valence_band_top_eV": {"+1": -0.11, "0": 2.79, "-1": 6.04}, "formation_energy_with_fermi_level_in_mid_gap_eV": 1.36, "growth_for_these_energies": {"favours_the_defect": "most", "chemical_potentials_from_elements_at_0_K_eV": {"La": -3.4, "Mg": -1.3}, "in_equilibrium_with": ["the phases into which the crystal would decompose, in its place", "solid LaZn₁₃ from the Materials Project", "solid ZnSe from the Materials Project", "solid MgSe from the Materials Project", "solid La₂Se₃ (structure by analogy)"]}}, "bader_charges": {"method": "Bader's partition of r²SCAN+rVV10's density in our DFT code, on VASP's structures and spins, in units of e. They are usually much smaller than formal charges.", "by_the_cell's_charge": {"+1": {"guest": 1.84, "atom_that_it_replaces": 1.65, "nearest_neighbours": [{"element": "Se", "count": 4, "mean_charge": -1.15, "in_the_perfect_crystal": -1.25}]}}}, "second_code": {"method": "Our DFT code repeated the stable states in r²SCAN+rVV10 as single points on VASP's structures and spins, with its own PAW files and its own energies of the elements. It then searched each for a lower electronic state, with the spin free and the atoms held. The structures, the band edges, any change in a larger supercell and any hydrogen-like estimate are taken from the first calculation, so those aren't checked.", "formation_energy_from_the_elements_in_mid_gap": {"VASP_eV": -0.74, "dft_eV": -0.74, "difference_as_percent": -0.8}, "search_by_charge": {"+1": "It found no state more than 0.05 eV lower."}}}, "HSE06": {"method": {"name": "HSE06 supercell at one k-point, with the atoms relaxed from where r²SCAN+rVV10 left them after a search in PBEsol, and corrected for its size, with r²SCAN+rVV10's changes of energy in a larger supercell of 96 atoms", "program": "Our DFT code, after the semilocal runs in VASP 6.6.1, with our own scripts for the search, the relaxations and the size correction", "known_error": "As it's run here, 19 levels of single donors were 0.10 eV from measured ones on average, or 32% of their mean depth. It gave no value for 1 more, which may be the harder ones. The tests of the method as it's run here weren't blind: the calculation, and our rules for which values count, were refined after results on those cases had been seen, though nothing was fitted to them. With an earlier build of VASP, no larger supercell and the atoms held, a blind test missed our pass mark on 20 donors, whose depths were 0.13 eV from measured ones on average (59% of the mean depth)."}, "values": {"host_band_gap_eV": 2.94, "stable_charges": [1, 0], "transition_levels": [{"charges": "+1/0", "rests_on": "a hydrogen-like model with r²SCAN's band mass", "above_valence_band_eV": 2.9, "below_conduction_band_eV": 0.04, "kind": "shallow donor"}]}}, "DD-RSH-CAM": {"method": {"name": "DD-RSH-CAM supercell at one k-point, with the atoms relaxed from where r²SCAN+rVV10 left them after a search in PBEsol, and corrected for its size, with r²SCAN+rVV10's changes of energy in a larger supercell of 96 atoms", "program": "Our DFT code, after the semilocal runs in VASP 6.6.1, with our own scripts for the search, the relaxations and the size correction", "known_error": "As it's run here, 20 levels of single donors were 0.15 eV from measured ones on average, or 50% of their mean depth, and mostly too deep. The tests of the method as it's run here weren't blind: the calculation, and our rules for which values count, were refined after results on those cases had been seen, though nothing was fitted to them. With an earlier build of VASP, no larger supercell and the atoms held, a blind test missed our pass mark on 17 donors, whose depths were 0.19 eV from measured ones on average (79% of the mean depth)."}, "values": {"host_band_gap_eV": 3.75, "stable_charges": [1, 0], "transition_levels": [{"charges": "+1/0", "rests_on": "a hydrogen-like model with r²SCAN's band mass", "above_valence_band_eV": 3.71, "below_conduction_band_eV": 0.04, "kind": "shallow donor"}]}}}, "agreement": "The functionals r²SCAN+rVV10, HSE06 and DD-RSH-CAM agree that this defect can turn positive (a donor level), and that it is stable at a charge of +1 and 0. A level counts here however deep it is, and needn't dope the crystal. The one level that can be compared is (+1/0): r²SCAN+rVV10, HSE06 and DD-RSH-CAM make it shallow by the same hydrogen-like model, and differ by under 1% of the gap. These results aren't independent: the hybrids start from r²SCAN+rVV10's structures and spins, or from each other's, and try no other charge, and r²SCAN+rVV10 takes HSE06's band edges.", "formation_energy_from_the_elements_in_mid_gap": {"about": "The guest comes from its element at 0 K, and any atom that it replaces returns to its own, so no compound limits their chemical potentials. The Fermi level is in the middle of HSE06's gap, and each method has its own lowest charge there. The elements have r²SCAN's structures and magnetic orders in each method, but for weak moments and moves worth under 0.05 eV, and any change that r²SCAN found in a larger supercell is added in each. Unless it's noted otherwise, the r²SCAN and rev-vdW-DF2 values are VASP's, shifted by our DFT code's difference from it on single points in r²SCAN. The HSE06 value comes from the same code and supercells as its levels, with no dispersion forces. The rev-vdW-DF2 value comes from single points in VASP on r²SCAN's structures and spins, at each charge within 0.5 eV of the lowest in r²SCAN. HSE06's and rev-vdW-DF2's formation energies haven't been checked against measurements. HSE06's value rests on elemental La, and a hybrid is poorly suited to a metal with partly filled d bands.", "r²SCAN+rVV10": {"program": "VASP, shifted towards our DFT code", "charge": 1, "energy_eV": -0.74}, "HSE06": {"program": "our DFT code", "charge": 1, "energy_eV": -0.77, "by_charge_with_fermi_level_at_valence_band_top_eV": {"+1": -2.24}}, "rev-vdW-DF2": {"program": "VASP, shifted towards our DFT code", "charge": 1, "energy_eV": -0.41}, "agreement": {"on_the_sign": "they agree", "spread_eV": 0.36, "spread_as_percent_of_the_mean_size": 56}}, "explaining_quantities": {"about": "These are for the first supercell, and the charges that came out stable, except those whose energy is only an estimate. Each functional relaxes from the last one's structure, and stops once it's predicted to gain under 8 meV more (16 in r²SCAN, after its first step), so distances may be a few hundredths of an Å off its own minimum, or still the last one's. One k-point can split bonds that should be equal, by as much as 6% for a soft centre in a narrow gap, and so a splitting of that size doesn't show a real distortion. A guest's move off its site may be false too. Orbitals are Kohn–Sham ones at the supercell's one k-point, which misses the band edges, and count from that functional's own valence-band top with no correction for the cell's charge, so they aren't transition levels. The nearest atoms needn't all be bonded.", "host_band_edges_on_r²SCAN+rVV10's_structure_with_the_mean_potentials_aligned": {"r²SCAN+rVV10": {"valence_band_top_eV": 0.0, "conduction_band_bottom_eV": 2.42}, "HSE06": {"valence_band_top_eV": -0.35, "conduction_band_bottom_eV": 2.6}}, "host_static_permittivity_in_r²SCAN_principal_values": [7.8, 8.1, 8.1], "r²SCAN+rVV10": {"moments_and_shares": "within VASP's atomic spheres", "nearest_atoms_of_the_replaced_atom_Å": {"Se": [2.55, 2.55, 2.55, 2.55]}, "by_charge": {"+1": {"nearest_atoms_Å": {"Se": [2.83, 2.84, 2.84, 2.85]}, "guest_off_its_site_Å": 0.04, "largest_move_of_a_host_atom_Å": 0.32, "the_cell's_moment_μB": 0, "highest_filled_orbital": {"eV": -0.27, "percent_on_the_guest": 1}, "lowest_empty_orbital": {"eV": 2.98, "percent_on_the_guest": 62}}}}, "HSE06": {"moments_and_shares": "Hirshfeld's and Voronoi's, in our DFT code", "nearest_atoms_of_the_replaced_atom_Å": {"Se": [2.54, 2.54, 2.54, 2.54]}, "by_charge": {"+1": {"no_atom_moved_in_this_functional": true, "nearest_atoms_Å": {"Se": [2.83, 2.83, 2.84, 2.84]}, "guest_off_its_site_Å": 0.04, "largest_move_of_a_host_atom_Å": 0.32, "the_cell's_moment_μB": 0, "highest_filled_orbital": {"eV": -0.29, "percent_on_the_guest": 1}, "lowest_empty_orbital": {"eV": 3.72, "percent_on_the_guest": 18}}}}, "DD-RSH-CAM": {"moments_and_shares": "Hirshfeld's and Voronoi's, in our DFT code", "nearest_atoms_of_the_replaced_atom_Å": {"Se": [2.54, 2.54, 2.54, 2.54]}, "by_charge": {"+1": {"no_atom_moved_in_this_functional": true, "nearest_atoms_Å": {"Se": [2.82, 2.83, 2.83, 2.84]}, "guest_off_its_site_Å": 0.04, "largest_move_of_a_host_atom_Å": 0.32, "the_cell's_moment_μB": 0, "highest_filled_orbital": {"eV": -0.3, "percent_on_the_guest": 1}, "lowest_empty_orbital": {"eV": 4.51, "percent_on_the_guest": 26}}}}}, "structure": {"host": {"relaxed_in": "r²SCAN+rVV10", "relaxed_by": "our DFT code", "cell": {"a": 4.081, "c": 5.816}, "sites": [["Mg", "1a", 0, 0, 0], ["Zn", "1c", 0.5, 0.5, 0.5], ["Se", "2g", 0, 0.5, 0.2628]], "starting_structure": "an ordered model of a disordered alloy, made by putting other elements into a structure from the Materials Project or the Crystallography Open Database and relaxing it with the learned potential PET-OMat"}, "defect_in_r²SCAN+rVV10": {"supercell_vectors_Å": [[-4.081, -8.161, -5.816], [4.081, -8.161, 5.816], [-8.161, 4.081, 5.816]], "the_16_nearest_atoms_from_the_guest_by_charge_Å": {"+1": [["Se", 0.0, 2.29, 1.68], ["Se", -0.01, -2.28, 1.68], ["Se", -2.26, 0.0, -1.72], ["Se", 2.26, 0.0, -1.73], ["Mg", 4.15, 0.02, 0.0], ["Mg", 0.02, -4.15, -0.05], ["Mg", -0.01, 4.16, -0.05], ["Zn", 2.11, -2.09, 2.95], ["Zn", -2.12, 2.08, 2.96], ["Mg", -4.2, -0.03, -0.06], ["Zn", 2.11, 2.1, 2.96], ["Zn", -2.13, -2.1, 2.96], ["Zn", -2.09, -2.1, -3.03], ["Zn", 2.08, -2.11, -3.03], ["Zn", -2.09, 2.09, -3.03], ["Zn", 2.07, 2.11, -3.04]]}}}, "notes": {"on all the methods": ["Charges from +1 to −1 were calculated, in a supercell of 48 atoms whose images lie 10.8 Å apart. There, at one mean-value k-point, away from Γ, VASP relaxed 51 defect structures with PBEsol, and then, with r²SCAN+rVV10, the best at each charge that the defect held. A relaxation stops, often at its first step in the second functional, once it is predicted to gain under 4 meV more in the first or 8 meV in the second (16 after its first step), and that gain is counted. One that runs out of steps may have up to 50 meV left. The size correction (after Kumagai and Oba) uses a static permittivity of 7.8 to 8.1 by axis. Of the structures in PBEsol, 36 began from random distortions, at charges of +1, 0 and −1. Where PBEsol left other forms near the best there, the lowest few were relaxed in r²SCAN+rVV10 too. Last, six in PBEsol began from the best structure of a nearby charge. That stage found no clearly lower state that is counted.", "Only the nearest neighbours are listed, so longer bonds may be left out.", "Every value leaves out spin–orbit coupling, which in r²SCAN+rVV10 narrows the host's gap by 0.12 eV (5%).", "The host was relaxed with its symmetry kept. On a coarser k-mesh that both codes took, VASP's gap with the supercell's PAW files differs from our DFT code's in HSE06 by −0.015 eV (−0.5%), and in DD-RSH-CAM by −0.023 eV (−0.6%).", "DD-RSH-CAM's share of exact exchange comes from the electronic permittivity in r²SCAN, and wasn't made self-consistent. Fitted to the screening in the random-phase approximation on r²SCAN's bands, its inverse range is 1.19 Å⁻¹.", "The search can still miss a lower structure. In 91 settled defects of a random sample, twelve further random starting structures at each charge that they held lowered the least energy at some Fermi level by over 0.1 eV in 11, in r²SCAN's first supercell. The median of those falls was 0.4 eV (17% of the gap), and the largest 1.9 eV. Counting unstable charges too, 27 of 424 states fell by over 0.1 eV. This record's values include no such further random structures.", "To scale any error here, 0.1 eV is 3.4% of this crystal's gap in HSE06. The tests and other runs of ours that the methods' notes cite mostly used earlier builds of the programs."], "on r²SCAN+rVV10": ["Aligned by the mean electrostatic potential, HSE06's valence-band top lies 0.35 eV below r²SCAN+rVV10's, and its conduction-band bottom 0.18 eV above r²SCAN+rVV10's, whose gap is 2.42 eV with the supercell's settings. Unless it is said below, a deep level stays put while those edges move, so its depth changes by that edge's shift.", "With r²SCAN+rVV10, VASP also relaxed the states that are stable or nearly so in a larger supercell, of 96 atoms whose images lie 14.2 Å apart, and corrected them likewise. That changed their energies by −0.01 eV at +1, +0.06 eV at 0, +0.03 eV at 0 with the electron trapped, +0.03 eV at 0 with the electron trapped in another way and +0.06 eV at −1. In the larger cell the electron gains nothing by trapping itself. The results include those changes, while the structures are the first cell's. Any other charge takes the change of the nearest one that was repeated without a trapped carrier. Counting from the valence-band top, the first cell alone gave (+1/0) shallow, about 0.038 eV from the conduction-band bottom by a hydrogen-like model.", "The level (+1/0) is shallow: no deeper state of its electron was found by a search that began in PBEsol, and a hydrogen-like model with a calculated band mass of 0.18 free-electron masses binds it by roughly 0.038 eV. No negative state was found to be stable in the gap (though the crossing (+1/−1) lies only 0.13 eV inside the conduction band).", "At a charge of +1, it has 4 Se at 2.84 Å, where Mg had 4 Se at 2.55 Å.", "At a charge of −1 it or the atoms near it can rearrange, but the best such structure that was found misses being stable by 0.30 eV where it comes nearest: it has 4 Se at 2.84 to 2.94 Å and 1 Zn at 2.97 Å, where Mg had 4 Se at 2.55 Å, and one Zn atom has moved 1.4 Å towards the defect's site.", "These energies put the crystal 29 meV per atom above its competing phases of other formulas, which is within the functional's error, so it is taken as level with them, which narrows the chemical potentials' range or fixes them.", "Where La has a partly filled d or f shell, its levels are less sure, since r²SCAN misplaces such a shell. At a charge of −1 the extra electrons spread widely from each of the search's usual starting structures that settled in PBEsol, whose conduction band lies too low. So two distorted starting structures were relaxed again at a k-point where that band lies 0.62 eV higher. The lowest structure that kept those electrons localised was relaxed in r²SCAN+rVV10 at the usual k-point, and kept them there too.", "With the Fermi level less than 0.11 eV above the valence-band top its energy is below zero, so it would form until it had pushed the Fermi level back.", "HSE06 often makes so wide a gap too narrow, by a few tenths of an eV or, in the widest, by over 2 eV, so levels may lie further from one edge or both than is given, and one just inside the true gap may be missed. The edges' error also passes into the formation energies of charged states, and of those with a shallow or localised carrier.", "The chemical potentials rest on energies at 0 K in r²SCAN+rVV10, by our DFT code, of the elements, the host and any competing phases, each relaxed within its symmetry and searched for lower magnetic states in small cells. Those phases were picked from lists of known and predicted crystals by earlier calculations and learned potentials' estimates, so one may have been missed. Unmeasured cells that seem to be only the host with a little of the guest weren't counted.", "The potentials depend on a compound of which our lists have no measured structure. If it isn't really so stable, the defect would usually cost less."], "on HSE06": ["Our DFT code then relaxed the perfect cell and four of the defect's structures in HSE06, on the same lattice but without dispersion forces. The perfect cell's atoms moved by up to 0.01 Å, which gained 0.00 eV, and the defect's structures were given the same moves beforehand. The valence-band top and the gap of 2.94 eV are HSE06's by our DFT code for the crystal's own cell, whose atoms were relaxed likewise, but on a k-mesh and with its symmetry kept. That hardly changed the gap.", "At each structure's end our DFT code searched for a lower electronic state, with the net spin free. The atoms were held in that search, so it can miss a state that is lower only once they have moved. For the states that count it found none more than 0.03 eV lower.", "With r²SCAN+rVV10, VASP also relaxed the states that are stable or nearly so in a larger supercell, of 96 atoms whose images lie 14.2 Å apart, and corrected them likewise. That changed their energies by −0.01 eV at +1, +0.06 eV at 0 and +0.06 eV at −1. In the larger cell the electron gains nothing by trapping itself. HSE06 wasn't run in that cell, and its energies at those charges are given the same changes. Any other charge takes the change of the nearest one that was repeated without a trapped carrier. Where its own electron is spread and not trapped, that state takes the change of the one without it.", "As the Fermi level rises through the gap, the defect's charge goes from +1 to 0. (+1/0) is shallow: no deeper state of its electron was found, and a hydrogen-like model with a calculated band mass of 0.18 free-electron masses binds it by roughly 0.038 eV. No negative state was found to be stable in the gap (though the crossing (+1/−1) lies only 0.25 eV inside the conduction band).", "Counting from the valence-band top, the study from r²SCAN+rVV10's energies, in the same gap, has (+1/0) shallow, about 0.038 eV from the conduction-band bottom by a hydrogen-like model.", "At a charge of +1, it has 4 Se at 2.84 Å, where Mg had 4 Se at 2.55 Å.", "At a charge of −1 it can rearrange, but the best such structure that was found misses being stable by 0.53 eV where it comes nearest: it has 4 Se at 2.83 to 2.94 Å and 1 Zn at 2.99 Å, where Mg had 4 Se at 2.55 Å, and one Zn atom has moved 1.3 Å towards the defect's site.", "The defect's own relaxation in HSE06 gained 0.00 eV at +1, 0.00 eV at 0 and 0.02 eV at −1.", "Where La has a partly filled d or f shell, its levels are less sure, since its starting structures and spins come from semilocal functionals, and a hybrid too can misplace such a shell. At a charge of −1 the extra electrons spread widely from each of the search's usual starting structures that settled in PBEsol, whose conduction band lies too low. So two distorted starting structures were relaxed again at a k-point where that band lies 0.62 eV higher. The lowest structure that kept those electrons localised was relaxed in r²SCAN+rVV10 at the usual k-point, and kept them there too.", "A shallow level's depth isn't the hybrid's own, since the model takes the mass and permittivity that the study in r²SCAN used. HSE06 often makes so wide a gap too narrow, by a few tenths of an eV or, in the widest, by over 2 eV, so levels may lie further from one edge or both than is given, and one just inside the true gap may be missed."], "on DD-RSH-CAM": ["Our DFT code then relaxed the perfect cell and four of the defect's structures in DD-RSH-CAM, on the same lattice but without dispersion forces. The perfect cell's atoms moved by up to 0.02 Å, which gained 0.04 eV, and the defect's structures were given the same moves beforehand. The valence-band top and the gap of 3.75 eV are DD-RSH-CAM's by our DFT code for the crystal's own cell, whose atoms were relaxed likewise, but on a k-mesh and with its symmetry kept. That widened the gap by 0.01 eV. DD-RSH-CAM's share of exact exchange falls from 100% at short range to 19% at long range, which is the inverse of the crystal's electronic permittivity, and is half way between at 0.4 Å.", "At each structure's end our DFT code searched for a lower electronic state, with the net spin free. The atoms were held in that search, so it can miss a state that is lower only once they have moved. For the states that count it found none more than 0.03 eV lower.", "With r²SCAN+rVV10, VASP also relaxed the states that are stable or nearly so in a larger supercell, of 96 atoms whose images lie 14.2 Å apart, and corrected them likewise. That changed their energies by −0.01 eV at +1, +0.06 eV at 0 and +0.06 eV at −1. In the larger cell the electron gains nothing by trapping itself. DD-RSH-CAM wasn't run in that cell, and its energies at those charges are given the same changes. Any other charge takes the change of the nearest one that was repeated without a trapped carrier. Where its own electron is spread and not trapped, that state takes the change of the one without it.", "As the Fermi level rises through the gap, the defect's charge goes from +1 to 0. (+1/0) is shallow: no deeper state of its electron was found, and a hydrogen-like model with a calculated band mass of 0.18 free-electron masses binds it by roughly 0.038 eV. No negative state was found to be stable in the gap (though −1 misses by under 0.01 eV).", "Counting from the valence-band top, the study from r²SCAN+rVV10's energies, in HSE06's gap of 2.9 eV, has (+1/0) shallow, about 0.038 eV from the conduction-band bottom by a hydrogen-like model.", "At a charge of +1, it has 4 Se at 2.83 Å, where Mg had 4 Se at 2.54 Å.", "At a charge of −1 it can rearrange, but the best such structure that was found misses being stable by 0.00 eV where it comes nearest: it has 4 Se at 2.81 to 2.94 Å and 1 Zn at 3.01 Å, where Mg had 4 Se at 2.54 Å, and one Zn atom has moved 1.3 Å towards the defect's site.", "The defect's own relaxation in DD-RSH-CAM gained 0.00 eV at +1, 0.25 eV at 0 and 0.04 eV at −1.", "Where La has a partly filled d or f shell, its levels are less sure, since its starting structures and spins come from semilocal functionals, and a hybrid too can misplace such a shell. At a charge of −1 the extra electrons spread widely from each of the search's usual starting structures that settled in PBEsol, whose conduction band lies too low. So two distorted starting structures were relaxed again at a k-point where that band lies 0.62 eV higher. The lowest structure that kept those electrons localised was relaxed in r²SCAN+rVV10 at the usual k-point, and kept them there too.", "A shallow level's depth isn't the hybrid's own, since the model takes the mass and permittivity that the study in r²SCAN used."]}, "run_times": ["HSE06 single point, with a search for lower states, in our DFT code (48 atoms): 129 s on 8 vCPUs (AMD EPYC).", "HSE06 relaxation, with a search for lower states, in our DFT code, 5 runs (48 atoms): 86 to 693 s each on 8 vCPUs (AMD EPYC, Intel Xeon).", "HSE06 band edges of the host in our DFT code (4 atoms): 5 s on 16 vCPUs (AMD EPYC).", "HSE06 relaxation of the host's own cell in our DFT code (4 atoms): 27 s on 8 vCPUs (Intel Xeon).", "HSE06 band edges of the host in our DFT code (4 atoms): 19 s on 8 vCPUs (Intel Xeon).", "DD-RSH-CAM single point, with a search for lower states, in our DFT code (48 atoms): 221 s on 8 vCPUs (AMD EPYC).", "DD-RSH-CAM relaxation, with a search for lower states, in our DFT code, 6 runs (48 atoms): 151 to 2,387 s each on 8 vCPUs (AMD EPYC, Intel Xeon).", "DD-RSH-CAM band edges of the host in our DFT code (4 atoms): 6 s on 16 vCPUs (AMD EPYC).", "DD-RSH-CAM relaxation of the host's own cell in our DFT code (4 atoms): 16 s on 8 vCPUs (Intel Xeon).", "DD-RSH-CAM band edges of the host in our DFT code (4 atoms): 14 s on 8 vCPUs (Intel Xeon).", "HSE06 single point of a reference in our DFT code, 2 runs (2 to 4 atoms): 17 to 62 s each on 8 vCPUs (AMD EPYC).", "r²SCAN+rVV10 single point, with a search for lower states, in our DFT code, 2 runs (48 atoms): 35 to 41 s each on 8 vCPUs (AMD EPYC).", "r²SCAN+rVV10 single point of a reference in our DFT code, 2 runs (2 to 4 atoms): 5 to 6 s each on 8 vCPUs (AMD EPYC, Intel Xeon)."]}